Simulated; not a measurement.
{"formula": "LiCuInF6", "space_group": "P4_2nm", "property": "a calculation that gave no result", "of": {"calculation": "magnetocrystalline anisotropy", "settings": {"functional": "r2SCAN", "self-consistent": false}}, "method": {"name": "magnetocrystalline anisotropy, for the crystal as relaxed in r²SCAN+U (U = 3 eV on Cu)", "program": "dft"}, "notes": ["The remaining notes are on the crystal's structure and ground state.", "In our tests on five chlorides and bromides, the gap in r²SCAN with a U was up to 1.5 eV too narrow. We have tested no fluoride, whose gap may be several eV too narrow.", "r²SCAN+U can choose the wrong magnetic order, or give one to a crystal that really has none."], "structure": {"cell": {"a": 4.686, "c": 9.632}, "sites": [["Li", "2a", 0, 0, 0], ["Cu", "2a", 0, 0, 0.3285], ["In", "2a", 0, 0, 0.6601], ["F", "4c", 0.1917, 0.1917, 0.1598], ["F", "4c", 0.2025, 0.2025, 0.4941], ["F", "4c", 0.2095, 0.2095, 0.8266]], "relaxed_in": "r²SCAN+U (U = 3 eV on Cu)", "starting_structure": "a calculated one from the Alexandria database"}, "ground_state": {"method": "r²SCAN+U", "program": "dft", "energy_above_hull_meV_per_atom": 20, "magnetic_order": "antiferromagnetic"}, "notes_on_the_results": {"notes": ["The anisotropy is not settled, since second variation couldn't be solved, and self-consistent runs alone aren't made for an order of so low a symmetry. The finest k-mesh has 45 points, with a smearing of 0.05 eV."]}, "run_times": {"this_calculation": ["r²SCAN single point with force-theorem magnetic anisotropy, stopped by an error (36 atoms, 45 k-points, spin-polarised): 3.4 min on 16 vCPUs (Intel Xeon).", "r²SCAN single point (36 atoms, 45 k-points, spin-polarised): 38 s on 16 vCPUs (AMD EPYC).", "pymatgen, Ewald sums of magnetic dipoles: 1 s on 4 vCPUs (AMD EPYC).", "Together these used 64 vCPU-minutes."]}}